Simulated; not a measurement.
{"formula": "K3Nd3P4S16", "space_group": "C2/c", "property": "electric field gradients and quadrupole couplings", "method": {"name": "r²SCAN+rVV10", "program": "our DFT code", "known_error": "In our tests on 74 crystals, 83 quadrupole couplings of various elements lay typically 10% from the measured ones, and within 25% four times in five, though small ones can be far off."}, "notes": ["The gradients are for atoms at rest. Vzz is the tensor's principal value of largest size. A coupling is the size of eQVzz/h, for the isotope's tabulated quadrupole moment Q (Stone, IAEA, INDC(NDS)-0833, 2021). A site's number counts its element's sites in the structure's order.", "Any hyperfine field from the 4f moments of Nd is left out.", "The remaining notes are on the crystal's structure and ground state.", "Nd is calculated as trivalent, with its 4f electrons held in the core, so their moment and levels are left out. Its PAW file is pslibrary's, regenerated with an added f projector that was set by agreement with VASP.", "The gap in r²SCAN+rVV10 is usually too narrow, but the 4f levels that are left out, above all Pr's and Tb's, can really lie inside a wide gap, and make the real one narrower still."], "caution": "Some of these results are doubtful; see the notes after them.", "values": {"sites": {"K1": {"Vzz_1e21_V_per_m2": -0.98, "asymmetry": 0.56, "Vzz_axis": "at 18° to its shortest bond (to S)", "isotope": "39K", "quadrupole_coupling_size_MHz": 1.43, "highest_NQR_line_MHz": 0.751}, "K2": {"Vzz_1e21_V_per_m2": -0.7, "asymmetry": 0.32, "Vzz_axis": "at 22° to its shortest bond (to S)", "isotope": "39K", "quadrupole_coupling_size_MHz": 1.02, "highest_NQR_line_MHz": 0.517}, "Nd1": {"Vzz_1e21_V_per_m2": null}, "Nd2": {"Vzz_1e21_V_per_m2": null}, "P1": {"Vzz_1e21_V_per_m2": 2.16, "asymmetry": 0.6}, "P2": {"Vzz_1e21_V_per_m2": 1.33, "asymmetry": 0.66}, "S1": {"Vzz_1e21_V_per_m2": 18.2, "asymmetry": 0.32, "isotope": "33S", "quadrupole_coupling_size_MHz": 30.5, "highest_NQR_line_MHz": 15.5}, "S2": {"Vzz_1e21_V_per_m2": 15.7, "asymmetry": 0.11, "isotope": "33S", "quadrupole_coupling_size_MHz": 26.3, "highest_NQR_line_MHz": 13.2}, "S3": {"Vzz_1e21_V_per_m2": 18.0, "asymmetry": 0.27, "isotope": "33S", "quadrupole_coupling_size_MHz": 30.3, "highest_NQR_line_MHz": 15.3}, "S4": {"Vzz_1e21_V_per_m2": 17.9, "asymmetry": 0.21, "isotope": "33S", "quadrupole_coupling_size_MHz": 30.1, "highest_NQR_line_MHz": 15.2}, "S5": {"Vzz_1e21_V_per_m2": 16.9, "asymmetry": 0.07, "isotope": "33S", "quadrupole_coupling_size_MHz": 28.3, "highest_NQR_line_MHz": 14.2}, "S6": {"Vzz_1e21_V_per_m2": 17.7, "asymmetry": 0.19, "isotope": "33S", "quadrupole_coupling_size_MHz": 29.7, "highest_NQR_line_MHz": 14.9}, "S7": {"Vzz_1e21_V_per_m2": 17.5, "asymmetry": 0.22, "isotope": "33S", "quadrupole_coupling_size_MHz": 29.3, "highest_NQR_line_MHz": 14.8}, "S8": {"Vzz_1e21_V_per_m2": 17.7, "asymmetry": 0.08, "isotope": "33S", "quadrupole_coupling_size_MHz": 29.7, "highest_NQR_line_MHz": 14.8}}}, "structure": {"cell": {"a": 16.202, "b": 11.626, "c": 14.662, "beta": 90.22}, "sites": [["K", "4a", 0, 0, 0], ["K", "8f", 0.2104, 0.179, 0.3392], ["Nd", "4e", 0, 0.7498, 0.25], ["Nd", "8f", 0.13, 0.3815, 0.0134], ["P", "8f", 0.0831, 0.3141, 0.5221], ["P", "8f", 0.1849, 0.1454, 0.8589], ["S", "8f", 0.0105, 0.2611, 0.4159], ["S", "8f", 0.0204, 0.4335, 0.6029], ["S", "8f", 0.0927, 0.0473, 0.806], ["S", "8f", 0.1121, 0.1808, 0.6049], ["S", "8f", 0.1608, 0.3156, 0.8263], ["S", "8f", 0.1859, 0.3926, 0.4735], ["S", "8f", 0.1853, 0.1314, 0.9984], ["S", "8f", 0.2031, 0.3999, 0.1912]], "relaxed_in": "r²SCAN+rVV10", "starting_structure": "a measured one from the Crystallography Open Database"}, "ground_state": {"method": "r²SCAN+rVV10", "program": "our DFT code", "energy_above_hull_meV_per_atom": 0, "magnetic_order_without_4f_moments": "none"}, "notes_on_the_results": {"notes": ["In 10²¹ V/m², Vzz comes out as −6.52 (asymmetry 0.42) at Nd1 and −4.92 (asymmetry 0.96) at Nd2. That isn't given as a value, since the 4f electrons are frozen as a round shell, which leaves out their own gradient.", "Where the asymmetry is near 1, Vzz's sign and axis say little."]}, "run_times": {"this_property": ["Our DFT code, r²SCAN+rVV10 single point with electric field gradients (52 atoms, 32 k-points): 41 s on 16 vCPUs (AMD EPYC)."]}}